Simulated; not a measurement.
{"formula": "K3BiNi2O6", "space_group": "C2/m", "property": "band gap", "method": {"name": "HSE06, without phonons or spin–orbit coupling, but for the values that name the coupling", "program": "dft", "known_error": "In our tests on 44 magnetic insulators of 3d metals, HSE06 missed the measured gap, mostly an edge of absorption, by 0.7 eV on average, and was usually too wide."}, "notes": ["Whether the gap is direct is judged in the zone of the magnetic cell, which is twice as large as the crystal's primitive cell and folds its bands.", "Excitations within a partly filled d shell can absorb light far below this gap.", "That is with the moments along c, and is only an estimate, since a magnet's band edges may be other states in the two methods.", "The remaining notes are on the crystal's structure and ground state.", "r²SCAN+U can choose the wrong magnetic order, or give one to a crystal that really has none."], "values": {"band_gap_eV": 2.82, "gap_type": "indirect, but nearly direct", "least_direct_gap_eV": 2.84, "band_gap_with_spin_orbit_eV": 2.84, "sizes_of_the_largest_moments_within_atomic_spheres_μB": {"Ni": 1.73}}, "structure": {"cell": {"a": 5.535, "b": 9.598, "c": 6.297, "beta": 106.87}, "sites": [["K", "2a", 0, 0, 0], ["K", "4g", 0, 0.3258, 0], ["Bi", "2d", 0, 0.5, 0.5], ["Ni", "4h", 0, 0.1665, 0.5], ["O", "4i", 0.2292, 0, 0.6831], ["O", "8j", 0.2263, 0.3341, 0.6802]], "relaxed_in": "r²SCAN+U (U = 2.4 eV on Ni)", "starting_structure": "a calculated one from the Alexandria database"}, "ground_state": {"method": "r²SCAN+U", "program": "dft", "energy_above_hull_meV_per_atom": 4, "band_gap_eV": 1.88, "band_gap_with_spin_orbit_eV": 1.9, "magnetic_order": "antiferromagnetic"}, "notes_on_the_results": {"notes": ["The gap with spin–orbit coupling is HSE06's, plus the 0.02 eV that the coupling adds to the gap in r²SCAN+U on this structure."]}, "run_times": {"this_property": ["HSE06 single point with band energies (24 atoms, 24 k-points, bands at 4 k-points, spin-polarised): 2.4 min on 16 vCPUs (Intel Xeon)."]}}